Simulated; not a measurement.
{"material": "HfO2 with La on 12.5% of the cation sites and compensating vacancies on 3.12% of the O sites, with the dopants filling adjacent cation planes in turn, normal to the polar phase's a axis, stress-free", "wanted": "its permittivity, stiffness and piezoelectric constants", "series": ["HfO2 with 4 La on cation sites and 2 anion vacancies, in a cell of 32 formula units, stress-free: the dopants' arrangement changes", "HfO2 with 4 X on cation sites and 2 anion vacancies, in a cell of 32 formula units, with the dopants filling adjacent cation planes in turn, normal to the polar phase's a axis, stress-free: the element X changes"], "method": "Plane-wave PAW DFT in our DFT code, at 0 K, in a neutral periodic cell of 32 formula units, Hf28La4O62, with a smooth cutoff centred at 570 eV (510 in HSE06). Structures were searched with the learned potential PET-MAD, and relaxed on the forces of r²SCAN+rVV10. Vacancies and guest anions are on the lowest sites that a search of each stress-free phase found. The search for the tetragonal phase leans against forms in which Hf and Zr lose their eighth bond, so such a form can lie lower. The cell's edges are relaxed and its angles held, but for the monoclinic one. Values in r²SCAN, PBEsol, LDA and HSE06 are each relaxed again in that functional, on its own lattice. Gaps are between the last filled and the first empty level on four k-points that include Γ, after a search for lower electronic states. Optical permittivities and Born charges are by perturbation theory, on k-points that our DFT code refines. The ions' harmonic response, the stiffness and the Berry phases are by finite differences on the k-point (¼, ¼, ¼), and in HSE06 on those four points.", "definitions": "Permittivities are relative and at fixed strain, stiffnesses are at fixed field, and piezoelectric constants are the proper ones. All are those of one domain, with no part from moving walls, hopping defects or a change of phase. Axes 1, 2 and 3 are x, y and z, which lie along or near each cell's a, b and c. In the polar phase a is the long axis, and c points along the polarisation as counted from the fluorite structure. The tetragonal phase has a cell like the fluorite's, and its fourfold axis is that of its largest shift, which is usually a. d33f is along c, with the plane across it clamped. A mean is a third of the trace. The effective polar frequency is that at which one vibration with all the Born charges' strength would give the ions' part of the permittivity. The shifts are means along axis 3, for a field or a strain along it, and linearity is tested only there. Coordinations are Hoppe's effective ones.", "known_errors": ["Mean errors of r²SCAN+rVV10 against measurements at room temperature, with marks that were set beforehand: monoclinic and polar fluorites' static permittivity, 17% on 4 values (mark 25%); bulk yttria-stabilised zirconia's static permittivity, 21% on 4 values (mark 20%) and 44% on 1 change with doping, which misses; doped tetragonal and cubic films' static permittivity, 41% on 6 values (mark 25%), which misses; yttria-stabilised zirconia's optical permittivity, 9% on 1 value (mark 10%).", "For HfO2 and its alloys alone, the sizes were off by these amounts: static permittivity −31 to +145% (8 values).", "For ZrO2 and its alloys alone, the sizes were off by these amounts: static permittivity −11 to +27% (6 values); optical permittivity +9% (1 value).", "Laboratories differ by up to about half on these permittivities. Stiffnesses, piezoelectric constants, strained films and uncompensated vacancies weren't checked against measurements.", "Against denser k-meshes, in one or two doped cells, the semilocal permittivities, stiffnesses and e33 moved by 0.2% at most, and the shears' e by under 2%, but the one k-point splits tetragonal HfO2's two equal principal values by up to 6%.", "In 16 polar cells VASP, along our DFT code's patterns of shifts, differed on average by 2.9% in the ions' part of ε33, 3.7% in e33 and 0.6% in C33.", "In 3 doped hafnias, the standard deviation between two or three quasi-random arrangements was 0 to 2% in the monoclinic phase's mean static permittivity, 1 to 5% in the polar one's, 18 to 39% in the tetragonal one's and 7 to 43% in e33.", "In 5 doped zirconias, the standard deviation between two or three quasi-random arrangements was 0 to 1% in the monoclinic phase's mean static permittivity, 1 to 10% in the polar one's, 2 to 7% in the tetragonal one's and 3 to 32% in e33."], "doubts": ["Some of these results are doubtful; see the notes after them."], "phases": {"polar orthorhombic (Pca2₁)": {"mean_static_permittivity": {"r²SCAN+rVV10": 23.5, "r²SCAN": 24.1, "PBEsol": 25.0, "LDA": 24.4, "HSE06": 23.4}, "static_permittivity_11_22_33": {"r²SCAN+rVV10": [20.4, 25.1, 25.0], "r²SCAN": [20.9, 26.0, 25.4], "PBEsol": [21.6, 26.8, 26.5], "LDA": [20.6, 25.6, 26.9], "HSE06": [20.2, 24.9, 25.1]}, "mean_optical_permittivity": {"r²SCAN+rVV10": 4.66, "r²SCAN": 4.64, "PBEsol": 5.06, "LDA": 5.08, "HSE06": 4.35}, "e33_C_per_m2": {"r²SCAN+rVV10": -0.69, "r²SCAN": -0.67, "PBEsol": -0.65, "LDA": -0.55, "HSE06": -0.68}, "e31_C_per_m2": {"r²SCAN+rVV10": -0.66, "r²SCAN": -0.9, "LDA": -0.13, "HSE06": -0.9}, "e32_C_per_m2": {"r²SCAN+rVV10": -0.8, "r²SCAN": -0.8, "PBEsol": -0.77, "LDA": -0.7, "HSE06": -0.75}, "e15_C_per_m2": {"r²SCAN+rVV10": 0.01, "r²SCAN": -0.03, "PBEsol": 0.04, "LDA": 0.15, "HSE06": -0.03}, "e24_C_per_m2": {"r²SCAN+rVV10": 0.78, "r²SCAN": 0.77, "PBEsol": 0.81, "LDA": 0.87, "HSE06": 0.69}, "d33_pm_per_V": {"r²SCAN+rVV10": -1.0, "r²SCAN": -0.8, "PBEsol": -1.0, "LDA": -0.9, "HSE06": -0.8}, "d31_pm_per_V": {"r²SCAN+rVV10": -0.8, "r²SCAN": -1.7, "PBEsol": -0.6, "LDA": 1.1, "HSE06": -1.8}, "d32_pm_per_V": {"r²SCAN+rVV10": -1.4, "r²SCAN": -1.2, "PBEsol": -1.5, "LDA": -1.9, "HSE06": -1.0}, "d15_pm_per_V": {"r²SCAN+rVV10": 0.2, "r²SCAN": -0.4, "PBEsol": 0.7, "LDA": 2.1, "HSE06": -0.4}, "d24_pm_per_V": {"r²SCAN+rVV10": 10.4, "r²SCAN": 10.4, "PBEsol": 11.5, "LDA": 12.1, "HSE06": 9.2}, "d33f_pm_per_V": {"r²SCAN+rVV10": -1.73, "r²SCAN": -1.7, "PBEsol": -1.7, "LDA": -1.24, "HSE06": -1.72}, "C11_C22_C33_GPa": {"r²SCAN+rVV10": [353, 376, 373], "r²SCAN": [341, 372, 370], "PBEsol": [338, 361, 356], "LDA": [360, 381, 372], "HSE06": [338, 379, 373]}, "C23_C13_C12_GPa": {"r²SCAN+rVV10": [133, 118, 146], "r²SCAN": [130, 113, 140], "PBEsol": [128, 115, 141], "LDA": [138, 125, 153], "HSE06": [129, 108, 136]}, "C44_C55_C66_GPa": {"r²SCAN+rVV10": [77, 75, 98], "r²SCAN": [75, 71, 96], "PBEsol": [72, 69, 93], "LDA": [74, 74, 99], "HSE06": [77, 71, 96]}, "Hill_bulk_and_shear_moduli_GPa": {"r²SCAN+rVV10": [210, 95], "r²SCAN": [204, 93], "PBEsol": [201, 89], "LDA": [214, 93], "HSE06": [203, 94]}, "gap_eV": {"r²SCAN+rVV10": 4.19, "r²SCAN": 4.23, "PBEsol": 3.77, "LDA": 3.73, "HSE06": 5.4}, "lattice_constants_A": {"r²SCAN+rVV10": [5.283, 5.108, 5.115], "r²SCAN": [5.299, 5.12, 5.13], "PBEsol": [5.275, 5.106, 5.111], "LDA": [5.227, 5.066, 5.066], "HSE06": [5.296, 5.123, 5.131]}, "what_explains_them_in_r²SCAN+rVV10": {"volume_per_cation_site_A3": 34.51, "density_g_per_cm3": 9.842, "by_element": {"La": {"coordination": 6.7, "bond_A": 2.402, "bader_charge_e": 2.14, "mean_born_charge_e": 4.27, "shift_against_O_pm_per_MV_per_cm": 1.19, "shift_against_O_pm_per_percent_of_strain": -1.3}, "Hf": {"coordination": 6.5, "bond_A": 2.129, "bader_charge_e": 2.72, "mean_born_charge_e": 5.16, "shift_against_O_pm_per_MV_per_cm": 0.85, "shift_against_O_pm_per_percent_of_strain": -0.52}, "O": {"coordination": 3.2, "bond_A": 2.14, "bader_charge_e": -1.37, "mean_born_charge_e": -2.61}}, "largest_shear_stress_that_the_held_shape_leaves_GPa": 0.9, "anions'_mean_polar_shift_A": 0.195, "vacancies'_and_guest_anions'_sites": [{"what": "anion vacancy", "bonded_sites": ["Hf", "Hf", "La"], "nearest_dopant_A": 2.1, "nearest_vacancy_A": 3.0}, {"what": "anion vacancy", "bonded_sites": ["Hf", "Hf", "Hf"], "nearest_dopant_A": 3.7, "nearest_vacancy_A": 3.0}], "effective_polar_frequency_per_cm": 280, "ions'_part_of_the_permittivity_33": {"linear": 20.3, "between fields of ±1 MV/cm": 20.4}, "with_the_ions_clamped": {"e33_C_per_m2": 0.47, "C33_GPa": 426}, "ions'_part_of_e33_C_per_m2": {"linear": -1.15, "between strains of ±0.5%": -1.15}}}, "tetragonal (P4₂/nmc)": {"mean_static_permittivity": {"r²SCAN+rVV10": 35.9, "PBEsol": 32.1, "LDA": 27.6, "HSE06": 29.0}, "static_permittivity's_principal_values": {"r²SCAN+rVV10": [26.3, 32.5, 48.9], "PBEsol": [27.7, 30.2, 38.3], "LDA": [25.3, 27.1, 30.3], "HSE06": [23.2, 29.0, 34.9]}, "mean_optical_permittivity": {"r²SCAN+rVV10": 4.69, "PBEsol": 5.1, "LDA": 5.12, "HSE06": 4.36}, "Hill_bulk_and_shear_moduli_GPa": {"r²SCAN+rVV10": [159, 49]}, "gap_eV": {"r²SCAN+rVV10": 4.69, "PBEsol": 4.09, "LDA": 4.01, "HSE06": 5.86}, "lattice_constants_A": {"r²SCAN+rVV10": [5.175, 5.168, 5.118], "PBEsol": [5.169, 5.157, 5.114], "LDA": [5.129, 5.104, 5.071], "HSE06": [5.181, 5.201, 5.133]}, "share_of_Hf_and_Zr_with_eight_bonds_of_those_that_vacancies_allow": {"r²SCAN+rVV10": 0.43, "PBEsol": 0.38, "LDA": 0.38, "HSE06": 0.29}, "no_value": {"r²SCAN": "It distorted past our own limits for counting it as that phase. It ended 0.42 Å rms from the pure tetragonal phase, with 8 atoms over 0.7 Å from its sites, and 25% of the way to the antipolar phase."}, "what_explains_them_in_r²SCAN+rVV10": {"volume_per_cation_site_A3": 34.22, "density_g_per_cm3": 9.926, "by_element": {"La": {"coordination": 7.3, "bond_A": 2.436, "bader_charge_e": 2.16, "mean_born_charge_e": 4.27, "shift_against_O_pm_per_MV_per_cm": 0.96}, "Hf": {"coordination": 6.6, "bond_A": 2.134, "bader_charge_e": 2.73, "mean_born_charge_e": 5.22, "shift_against_O_pm_per_MV_per_cm": 3.0}, "O": {"coordination": 3.3, "bond_A": 2.149, "bader_charge_e": -1.37, "mean_born_charge_e": -2.63}}, "largest_shear_stress_that_the_held_shape_leaves_GPa": 1.8, "anions'_mean_tetragonal_shift_along_a_b_c_A": [0.06, 0.17, 0.04], "vacancies'_and_guest_anions'_sites": [{"what": "anion vacancy", "bonded_sites": ["Hf", "Hf", "Hf", "La"], "nearest_dopant_A": 2.1, "nearest_vacancy_A": 3.3}, {"what": "anion vacancy", "bonded_sites": ["Hf", "Hf", "Hf", "La"], "nearest_dopant_A": 2.1, "nearest_vacancy_A": 3.3}], "effective_polar_frequency_per_cm": 219, "ions'_part_of_the_permittivity_33": {"linear": 29.5, "between fields of ±1 MV/cm": 63.2}}}, "monoclinic (P2₁/c)": {"mean_static_permittivity": {"r²SCAN+rVV10": 19.3, "r²SCAN": 19.6, "PBEsol": 20.6, "LDA": 19.0, "HSE06": 19.0}, "static_permittivity's_principal_values": {"r²SCAN+rVV10": [15.9, 20.1, 21.9], "r²SCAN": [16.2, 20.4, 22.3], "PBEsol": [16.5, 21.1, 24.1], "LDA": [15.8, 19.9, 21.2], "HSE06": [15.7, 19.6, 21.9]}, "mean_optical_permittivity": {"r²SCAN+rVV10": 4.54, "r²SCAN": 4.51, "PBEsol": 4.91, "LDA": 4.94, "HSE06": 4.22}, "Hill_bulk_and_shear_moduli_GPa": {"r²SCAN+rVV10": [193, 84]}, "gap_eV": {"r²SCAN+rVV10": 3.95, "r²SCAN": 3.98, "PBEsol": 3.42, "LDA": 3.35, "HSE06": 5.08}, "lattice_constants_A": {"r²SCAN+rVV10": [5.345, 5.172, 5.185], "r²SCAN": [5.367, 5.189, 5.196], "PBEsol": [5.338, 5.173, 5.191], "LDA": [5.283, 5.129, 5.15], "HSE06": [5.368, 5.199, 5.196]}, "what_explains_them_in_r²SCAN+rVV10": {"angles_deg": [90.0, 90.0, 97.6], "volume_per_cation_site_A3": 35.53, "density_g_per_cm3": 9.56, "by_element": {"La": {"coordination": 6.3, "bond_A": 2.405, "bader_charge_e": 2.14, "mean_born_charge_e": 4.21, "shift_against_O_pm_per_MV_per_cm": 1.03}, "Hf": {"coordination": 6.4, "bond_A": 2.119, "bader_charge_e": 2.71, "mean_born_charge_e": 5.1, "shift_against_O_pm_per_MV_per_cm": 0.6}, "O": {"coordination": 3.2, "bond_A": 2.133, "bader_charge_e": -1.36, "mean_born_charge_e": -2.58}}, "largest_shear_stress_that_the_held_shape_leaves_GPa": 0.7, "vacancies'_and_guest_anions'_sites": [{"what": "anion vacancy", "bonded_sites": ["Hf", "Hf", "Hf"], "nearest_dopant_A": 4.3, "nearest_vacancy_A": 5.7}, {"what": "anion vacancy", "bonded_sites": ["Hf", "La", "La"], "nearest_dopant_A": 2.0, "nearest_vacancy_A": 5.7}], "effective_polar_frequency_per_cm": 311, "ions'_part_of_the_permittivity_33": {"linear": 15.6, "between fields of ±1 MV/cm": 15.6}}}}, "changes": {"from": "HfO2 with La on 12.5% of the cation sites and compensating vacancies on 3.12% of the O sites, stress-free", "the polar phase's mean static permittivity": {"r²SCAN+rVV10": -0.2, "PBEsol": -0.1, "methods_agree_on_the_sign": "no", "note": "In at least one method the other case's polar cell is far from its pure phase."}, "the polar phase's e33, in C/m²": {"r²SCAN+rVV10": -0.36, "r²SCAN": -0.37, "PBEsol": -0.38, "methods_agree_on_the_sign": "yes", "note": "In at least one method the other case's polar cell is far from its pure phase."}, "the polar phase's d33 with its plane clamped, in pm/V": {"r²SCAN+rVV10": -0.91, "r²SCAN": -0.82, "PBEsol": -1.08, "methods_agree_on_the_sign": "yes", "note": "In at least one method the other case's polar cell is far from its pure phase."}, "the tetragonal phase's mean static permittivity": {"methods_agree_on_the_sign": "no", "note": "In at least one method the other case's tetragonal cell is far from its pure phase and is closer to cubic than to tetragonal."}, "the monoclinic phase's mean static permittivity": {"r²SCAN+rVV10": 0.8, "r²SCAN": 0.6, "PBEsol": 1.2, "LDA": 0.6, "HSE06": 0.7, "methods_agree_on_the_sign": "yes"}}, "r²SCAN+rVV10_structure_of_the_polar_phase": {"cell_A": [[10.565, 0.0, 0.0], [0.0, 10.217, 0.0], [0.0, 0.0, 10.23]], "fractional_positions": {"La": "0.9934 0.0091 0.9764; 0.9933 0.9986 0.5065; 0.0028 0.7447 0.7411; 0.9998 0.2472 0.2632", "Hf": "0.0233 0.7606 0.2431; 0.9928 0.4892 0.0022; 0.9844 0.4970 0.4929; 0.0161 0.2673 0.7429; 0.7410 0.9879 0.7498; 0.7652 0.9705 0.2483; 0.7331 0.7614 0.9973; 0.7314 0.7567 0.5028; 0.7661 0.4850 0.7577; 0.7714 0.5102 0.2345; 0.7344 0.2610 0.0163; 0.7354 0.2717 0.5036; 0.4880 0.9943 0.0033; 0.4848 0.9901 0.5076; 0.5138 0.7511 0.7502; 0.5155 0.7557 0.2517; 0.4853 0.4959 0.0024; 0.4821 0.4886 0.5019; 0.5209 0.2567 0.7599; 0.4960 0.2613 0.2436; 0.2716 0.9829 0.7536; 0.2713 0.9874 0.2494; 0.2384 0.7563 0.9971; 0.2405 0.7558 0.4937; 0.2710 0.4867 0.7535; 0.2627 0.4946 0.2496; 0.2347 0.2617 0.0021; 0.2392 0.2632 0.5022", "O": "0.8427 0.8700 0.8716; 0.8488 0.8717 0.6165; 0.8710 0.8492 0.3646; 0.8776 0.8537 0.1248; 0.9338 0.5539 0.8246; 0.8271 0.6012 0.5851; 0.9401 0.5926 0.3089; 0.8222 0.5982 0.0624; 0.8688 0.3275 0.8781; 0.8760 0.3576 0.6227; 0.8434 0.3873 0.3806; 0.8784 0.3721 0.1199; 0.9092 0.0946 0.7396; 0.8066 0.1177 0.3935; 0.8294 0.1153 0.1217; 0.6064 0.8857 0.8751; 0.6208 0.8849 0.6257; 0.6189 0.8932 0.3756; 0.6345 0.8919 0.1232; 0.6866 0.6554 0.8217; 0.5710 0.6517 0.5708; 0.6821 0.6575 0.3247; 0.5736 0.6558 0.0775; 0.6218 0.3892 0.8845; 0.6302 0.3945 0.6330; 0.6003 0.3499 0.3880; 0.6292 0.3949 0.1372; 0.6742 0.1461 0.8562; 0.6084 0.1369 0.5987; 0.5803 0.1504 0.0988; 0.3738 0.8511 0.8767; 0.3874 0.8519 0.6258; 0.3745 0.8594 0.3763; 0.3935 0.8592 0.1260; 0.4415 0.5832 0.8237; 0.3226 0.5880 0.5744; 0.4386 0.5884 0.3252; 0.3266 0.5940 0.0735; 0.3735 0.3510 0.8744; 0.3900 0.3493 0.6247; 0.3595 0.3608 0.3719; 0.3809 0.3600 0.1213; 0.4305 0.0925 0.8296; 0.3295 0.0963 0.5802; 0.4522 0.0955 0.3362; 0.3340 0.0995 0.0832; 0.1384 0.8856 0.8690; 0.1546 0.8885 0.6203; 0.1272 0.8884 0.3635; 0.1479 0.8885 0.1246; 0.1938 0.6418 0.8319; 0.0722 0.6637 0.5354; 0.1939 0.6646 0.3079; 0.0674 0.6626 0.0629; 0.1225 0.3850 0.8792; 0.1319 0.4101 0.6331; 0.1233 0.4062 0.3821; 0.1389 0.4038 0.1228; 0.1657 0.1463 0.8240; 0.0646 0.1990 0.5568; 0.1949 0.1436 0.3424; 0.0948 0.1629 0.0860"}}, "notes_on_the_results": {"doubts": ["In every method the tetragonal cell has distorted with the cell's own period, and only 29 to 43% of the Hf and Zr that could have eight bonds keep them. That can halve its permittivity.", "The tetragonal phase's ions don't respond linearly to fields of ±1 MV/cm in r²SCAN+rVV10, so its linear values may hold only for much smaller ones."]}, "run_times": ["one phase's search with PET-MAD, and its r²SCAN+rVV10 relaxations in our DFT code, 6 runs (94 atoms): 855 to 6,005 s each on 8 vCPUs (AMD EPYC, Intel Xeon).", "r²SCAN+rVV10 relaxations and responses to fields and strains, for 3 phases, in our DFT code (94 atoms): 5,945 s on 16 vCPUs (Intel Xeon).", "the phases relaxed again in r²SCAN, in our DFT code, with steps from PET-MAD (94 atoms): 150 s on 8 vCPUs (AMD EPYC).", "r²SCAN relaxations and responses to fields and strains, for 3 phases, in our DFT code (94 atoms): 6,469 s on 16 vCPUs (Intel Xeon).", "the phases relaxed again in PBEsol, in our DFT code, with steps from PET-MAD (94 atoms): 247 s on 8 vCPUs (Intel Xeon).", "PBEsol relaxations and responses to fields and strains, for 3 phases, in our DFT code (94 atoms): 3,602 s on 16 vCPUs (Intel Xeon).", "the phases relaxed again in LDA, in our DFT code, with steps from PET-MAD (94 atoms): 337 s on 8 vCPUs (Intel Xeon).", "LDA relaxations and responses to fields and strains, for 3 phases, in our DFT code (94 atoms): 2,019 s on 16 vCPUs (Intel Xeon).", "HSE06 relaxations and responses to fields and strains, for 3 phases, in our DFT code (94 atoms): 533 s on one H100."]}